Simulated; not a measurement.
{"formula": "Ag3AsS3", "space_group": "R3c", "property": "spin–orbit splittings at the band edges", "method": {"name": "r²SCAN with spin–orbit coupling", "program": "dft", "known_error": "In our tests on 11 semiconductors with no atom heavier than tellurium, r²SCAN's split-off energies were typically 5% under the measured ones (in Carrier and Wei, arXiv:cond-mat/0403409), while its gaps are usually too narrow, and its spin splittings have had only one test against measurement (Sakano et al., arXiv:1205.3005)."}, "notes": ["The bands, and so the gap, were made self-consistent with spin–orbit coupling, with no atom moved.", "Coordinates of k are in the reciprocal axes of the conventional cell.", "The remaining notes are on the crystal's structure and ground state.", "r²SCAN puts Cu's and Ag's filled d levels too high, so such a compound's gap is typically 0.6 to 1.1 eV too narrow, and can close."], "structure": {"cell": {"a": 10.733, "c": 9.14}, "sites": [["Ag", "18b", 0.0373, 0.4128, 0], ["As", "6a", 0, 0, 0.1171], ["S", "18b", 0.2155, 0.0997, 0.9974]], "relaxed_in": "r²SCAN", "starting_structure": "a measured one from the Crystallography Open Database"}, "values": {"r²SCAN_gap_without_the_coupling_eV": 1.34, "r²SCAN_gap_with_the_coupling_eV": 1.33, "valence_top_at": "Γ", "conduction_bottom_at": "near k = (0.49, 0.49, 0)", "valence_spin_splitting_meV": 0, "valence_spin_splitting_coefficient_α_eV_Å": "under 0.05", "conduction_spin_splitting_meV": 2, "conduction_spin_splitting_coefficient_α_eV_Å": 0.13}, "measured": ["Measured: band gap 2.0 eV (approximate).", "Measured: optical gap 2.01 eV (with the transitions taken as indirect, at an unstated temperature, from a Tauc plot)."], "ground_state": {"method": "r²SCAN", "program": "dft", "energy_above_hull_meV_per_atom": 0, "magnetic_order": "none"}, "notes_on_the_results": {"notes": ["Without the coupling, neither edge is a threefold level that lies clear of the other bands, so no split-off energy is given.", "Spins at the valence edge: the band's two branches lie within 1 meV of each other. Near Γ they have no splitting that is linear in k, or one with a coefficient under 0.05 eV Å.", "Spins at the conduction edge: the band's two branches lie 1.6 meV apart. The edge lies 0.006 Å⁻¹ from the zone-boundary point k = (0.5, 0.5, 0), where time reversal makes them meet, and under 1 meV lower than the band there. Near that point they part by 2αk, with a linear coefficient α of 0.13 eV Å along [1 1 0] and next to nothing across it. The spins keep mostly to one axis, roughly along [1 0 3]. Their component along it makes up 95% of their squared length, with each direction of k weighted by its splitting squared. The points that are equivalent to it, or nearly, have other axes, and over them all the share is 89%."]}, "run_times": {"this_property": ["r²SCAN+SOC single point with band energies (14 atoms, 54 k-points, with a search for the band edges): 4.7 min on 16 vCPUs (Intel Xeon)."]}}